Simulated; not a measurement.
{"formula": "TbMgNi", "space_group": "Cmcm", "property": "vacancy", "of": {"defect": "Mg vacancy", "charge": 0}, "method": {"name": "r²SCAN supercell, relaxed in a fixed cell", "program": "our DFT code", "known_error": "In 25 pure metals the vacancy's energy was 0.3 eV from the measured one on average and up to 1.1 eV off; no alloy or metallic compound was checked, and of magnetic compounds only two oxides, whose O vacancies were 0.3 and 0.9 eV too high."}, "notes": ["It is in a supercell of 54 atoms that repeats every 10.4 Å.", "The 4f electrons of Tb are held in the core, so their moments are left out, and their number can't change beside a vacancy.", "In the compound the chemical potential of Mg is at most its element's, and wherever it is lower, the vacancy costs less by as much.", "The remaining notes are on the crystal's structure and ground state.", "Tb is calculated as trivalent, with its 4f electrons held in the core, so their moment and levels are left out. Its PAW file is pslibrary's, regenerated with an added f projector that was set by agreement with VASP."], "caution": "The crystal's structure or ground state is in some doubt; see the notes after the results.", "structure": {"cell": {"a": 3.638, "b": 17.719, "c": 3.937}, "sites": [["Tb", "4c", 0, 0.0868, 0.25], ["Mg", "4c", 0, 0.2966, 0.25], ["Ni", "4c", 0, 0.4577, 0.25]], "relaxed_in": "r²SCAN", "starting_structure": "a calculated one from the Materials Project"}, "values": {"formation_energy_with_its_atom_put_in_its_element_eV": 1.28, "the_same_with_no_atom_moved_eV": 1.46, "element_as": "hcp Mg (space group P6_3/mmc)", "change_of_net_moment_without_4f_moments_muB": 0.0}, "ground_state": {"method": "r²SCAN", "program": "our DFT code", "energy_above_hull_meV_per_atom": 0, "magnetic_order_without_4f_moments": "none"}, "notes_on_the_results": {"notes": ["Relaxing moves the nearest atoms: 1 Ni by 0.26 Å outwards; 4 Mg by 0.06 Å inwards; 4 Tb by 0.04 Å inwards.", "A learned potential (PET-OMat) gave DFT its first guess, and found no other low minimum by pushing the atoms around this vacancy.", "The remaining notes are on the crystal's structure and ground state.", "Learned potentials relaxed some other structures of this formula and put them higher, and DFT didn't calculate them, so one may still be lower."]}, "run_times": {"this_property": ["The learned potential PET-OMat, relaxations of a supercell with a vacancy (53 atoms, 1 defect position): 22 s on 16 vCPUs (Intel Xeon).", "Our DFT code, r²SCAN relaxation in a fixed cell, 2 runs (16 k-points, 4 steps): 34 s (53 atoms) and 36 s (54 atoms) on 16 vCPUs (Intel Xeon).", "Our DFT code, r²SCAN single point, 5 runs: from 30 s (6 atoms, 1,152 k-points) to 4.1 min (53 atoms, 128 k-points) on 16 vCPUs (Intel Xeon), summing to 9.4 min.", "Our DFT code, r²SCAN single point (6 atoms, 144 k-points): 30 s on 4 vCPUs (Intel Xeon).", "Together these used 2.9 vCPU-hours.", "Its runs, timed or not, include those on the perfect crystal, but not any shared ones behind its element's energy."]}}